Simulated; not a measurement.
{"formula": "Ti2AlN", "space_group": "P6_3/mmc", "property": "dilute substitutional solute", "of": {"solute": "W"}, "method": {"name": "r²SCAN supercell, relaxed in a fixed cell and corrected for its strain", "program": "dft", "known_error": "In pure non-magnetic metals, plain r²SCAN missed 22 measured heats of solution by 0.13 eV on average and up to 0.5, 32 changes of volume by 0.6 Å³ and up to 3.8, with transition metals' the worst, and 18 bindings with a vacancy by 0.07 eV and up to 0.2, and all three heats at saturation were 0.3 to 0.7 eV too high; no compound was checked."}, "notes": ["One atom of W took the place of one of Al or Ti or N in a supercell of 96 atoms that repeats every 10.3 Å, and the atoms were relaxed in the fixed cell. Each of three unlike sites was calculated.", "No site between the atoms was calculated. Each relaxation kept its starting symmetry, so a lower form with less would have been missed. Zero-point motion and the entropy of vibrations are left out."], "structure": {"cell": {"a": 2.976, "c": 13.622}, "sites": [["Ti", "4f", "1/3", "2/3", 0.5856], ["Al", "2c", "1/3", "2/3", 0.25], ["N", "2a", 0, 0, 0]], "relaxed_in": "r²SCAN", "starting_structure": "a calculated one from the Materials Project"}, "values": {"replaces": "Al", "heat_of_solution_from_its_element_eV": 0.71, "chemical_potential_of_the_replaced_atom_for_that_heat_from_its_element_eV": -0.78, "heat_of_solution_at_saturation_eV": 0.73, "change_of_volume_Å3_per_solute_atom": -0.6}, "ground_state": {"method": "r²SCAN", "program": "dft", "energy_above_hull_meV_per_atom": 0, "magnetic_order": "none"}, "notes_on_the_results": {"notes": ["Its heat of solution on Al is 0.71 eV, counted from bcc W (space group Im-3m). That is for the growth of the host that favours the solute most, with a chemical potential, counted from the element at 0 K, of −0.78 eV for Al, in equilibrium with solid Ti₂N from the Materials Project. It would be 1.11 eV on Ti and 7.86 eV on N, in the growth that favours each. So those differences aren't site preferences. In a growth in which the host is poorest in Al, the W prefers the site of Al to that of Ti by 0.89 eV. In a growth in which the host is poorest in Ti, the W prefers the site of Ti to that of Al by 0.08 eV. In a growth in which the host is poorest in N, the W prefers the site of Al to that of Ti by 0.83 eV. At saturation the heat on Al is 0.73 eV, with chemical potentials, counted from the elements at 0 K, of −0.02 eV for W and −0.78 eV for Al, in equilibrium with solid Ti₆N₅ from Alexandria, solid Ti₂N from the Materials Project and solid TiW₈ from OQMD. That heat depends on how stable solid Ti₆N₅ and solid TiW₈ really are, for which only a predicted structure was used. The higher that is, the less dissolves.", "Relaxing moves the nearest atoms: 6 Ti by 0.02 Å inwards on average; 6 Al by 0.05 Å inwards on average. By the cell's stress and the host's bulk modulus, each atom of W would shrink the crystal by 0.6 Å³, or 5% of a mean atom's volume. The W has next to no moment."]}, "run_times": {"this_property": ["Choice of a supercell: 2 s on 16 vCPUs (Intel Xeon).", "r²SCAN single point, 3 runs (8 atoms, 2,160 k-points): 15 to 16 s each on 4 vCPUs, summing to 46 s.", "r²SCAN single point, 6 runs (96 atoms): from 59 s (18 k-points, spin-polarised) to 3.5 min (180 k-points) on 16 vCPUs (AMD EPYC), summing to 12 min.", "r²SCAN relaxation in a fixed cell, 6 runs (96 atoms, 18 k-points): from 46 s (4 steps) to 77 s (5 steps) on 16 vCPUs (AMD EPYC), summing to 6.4 min.", "Together these used 4.9 vCPU-hours.", "Its runs, timed or not, include those on the perfect crystal, but not any shared ones behind its elements' energies and its competing phases."]}}